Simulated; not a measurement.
{"material": "monolayer antimonene on ZrSiS", "family": "contacts to monolayer semiconductors", "design": {"channel": "antimonene", "contact": "ZrSiS", "face": null}, "system": "monolayer antimonene on ZrSiS", "channel": "antimonene", "contact": "ZrSiS", "contact_structure": "ZrSiS type", "contact_face": "(001)", "method": "One unstrained sheet on a slab of the contact, relaxed in r²SCAN+rVV10 by our DFT code, with 0.1 eV of Gaussian smearing, from a structure that the learned potential PET-MAD had chosen and relaxed. The free sheet's HSE06 band edges, with spin–orbit shifts from r²SCAN in VASP, are placed by the electrostatic potential at the sheet's innermost atoms. The values are the cells' weighted mean.", "check_against_measurements": {"summary": "Against published spectra of 18 monolayers on clean conductors (such as those of Bruix et al.), hole barriers were 0.20 eV off (root mean square, and 0.64 at worst), and the change from one channel to another 0.13 eV off, while three monolayer transistors' electron barriers (Xing et al. and Liu et al.) were 0.16 to 0.63 eV under the calculated ones. The change from one contact to another is much less sure: in those spectra it was 0.23 eV off, no better than predicting no change (0.20), and in devices, mostly of thicker flakes that were calculated as one sheet, it was 0.34 eV off against 0.42, a gain that rests on one laboratory's series, with only 5 of 14 large calculated changes measured at half their size or more. One more measured contact gave no result, as its relaxation didn't settle. A later comparison, with one spectrum each of MoSSe, WSSe, PtTe₂, phosphorene, arsenene and PbI₂ (such as that of Sakano et al.), was worse: their hole barriers were 0.38 eV off (0.73 for phosphorene), and a change of channel 0.41 eV, against 0.73 for predicting none. Beyond those, only the dichalcogenides of Mo and W, PtSe₂, InSe and GaSe were compared. The other properties, the metallic compounds and most of the other contacts weren't.", "properties": {"electron barrier": {"bar": "missed, with an error of 0.23 eV in a change of contact in spectra, against 0.20 for predicting no change, though it met the bar in devices and, over all the spectra, for a change of channel", "least_change_taken_as_resolved": "0.45 eV"}, "hole barrier": {"bar": "missed, with an error of 0.23 eV in a change of contact in spectra, against 0.20 for predicting no change, though it met the bar in devices and, over all the spectra, for a change of channel", "least_change_taken_as_resolved": "0.45 eV"}}, "failed": {"a barrier's change between two contacts, against spectra": "an error in a change of 0.23 eV, against a bar of 0.40 and 0.20 for predicting no change, though it beat that against devices"}}, "limits": "This is an ideal, clean and static contact to an undoped sheet, unlike a metal that is evaporated straight onto one. The free sheet's edges are moved rigidly, which leaves out the contact's screening of the gap and the mixing of their states. Barriers read from transistors can be far lower. Only pure Fe, Co and Ni have spin, and no charge density wave is looked for, though a contact's free top layer can relax into one. The sheet can shift one thin slab's work function by up to about 0.3 eV.", "definitions": "The electron barrier is the sheet's conduction edge less the Fermi level, and the hole barrier the Fermi level less its valence edge. The spacing is between the two facing planes of atoms. The work of separation parts the two without letting either relax.", "free_sheet": {"structure": "buckled honeycomb", "lattice_A": [4.071, 4.071], "ionisation_energy_eV": 4.9, "electron_affinity_eV": 3.431}, "values": {"electron_barrier_eV": 1.244, "hole_barrier_eV": 0.225, "work_function_of_slab_underside_eV": 4.811, "vacuum_level_change_on_adding_sheet_eV": -0.119, "rigid_work_of_separation_J_per_m2": 0.301, "spacing_between_outer_planes_A": 3.108}, "cells": [{"contact_thickness": "2 layers", "contact_strains": [0.0046, -0.0057], "area_A2": 100.45, "weight": 1, "values": {"electron_barrier_eV": 1.244, "hole_barrier_eV": 0.225, "work_function_of_slab_underside_eV": 4.811, "vacuum_level_change_on_adding_sheet_eV": -0.119, "rigid_work_of_separation_J_per_m2": 0.301, "spacing_between_outer_planes_A": 3.108}, "largest_force_eV_per_A": 0.005, "structure_from_learned_potential": {"cell_A": [[0.0, 7.051, 0.0], [-14.247, -3.525, 0.0], [0.0, 0.0, 33.111]], "symbols": ["Sb", "Sb", "Sb", "Sb", "Sb", "Sb", "Sb", "Sb", "Sb", "Sb", "Sb", "Sb", "Sb", "Sb", "S", "S", "S", "S", "S", "S", "S", "S", "Zr", "Zr", "Zr", "Zr", "Zr", "Zr", "Zr", "Zr", "Si", "Si", "Si", "Si", "Si", "Si", "Si", "Si", "Si", "Si", "Si", "Si", "Si", "Si", "Si", "Si", "Zr", "Zr", "Zr", "Zr", "Zr", "Zr", "Zr", "Zr", "S", "S", "S", "S", "S", "S", "S", "S", "S", "S", "S", "S", "S", "S", "S", "S", "Zr", "Zr", "Zr", "Zr", "Zr", "Zr", "Zr", "Zr", "Si", "Si", "Si", "Si", "Si", "Si", "Si", "Si", "Si", "Si", "Si", "Si", "Si", "Si", "Si", "Si", "Zr", "Zr", "Zr", "Zr", "Zr", "Zr", "Zr", "Zr", "S", "S", "S", "S", "S", "S", "S", "S"], "positions_A": [[-22.664, 1.753, 24.421], [-20.637, 2.912, 26.091], [-18.609, 1.731, 24.454], [-16.558, 2.945, 26.066], [-20.512, 5.256, 24.448], [-18.486, 6.433, 26.091], [-14.505, 1.714, 24.484], [-12.43, 2.956, 26.044], [-16.463, 5.281, 24.412], [-14.452, 6.403, 26.111], [-10.358, 1.714, 24.481], [-8.309, 2.941, 26.07], [-12.441, 5.296, 24.397], [-10.43, 6.406, 26.111], [0.002, -0.004, 21.386], [-3.56, -0.001, 21.386], [-7.125, 0.0, 21.382], [-10.685, -0.001, 21.376], [0.003, 3.524, 21.376], [-3.557, 3.526, 21.382], [-7.122, 3.524, 21.387], [-10.685, 3.522, 21.386], [-1.777, 1.762, 20.431], [-5.338, 1.763, 20.424], [-8.9, 1.762, 20.414], [-12.464, 1.762, 20.408], [-1.78, 5.288, 20.412], [-5.343, 5.288, 20.423], [-8.904, -1.763, 20.43], [-12.464, -1.763, 20.433], [-1.781, 0.0, 18.254], [-5.343, -0.001, 18.256], [-8.905, -0.002, 18.255], [-12.466, -0.003, 18.254], [-1.781, 3.523, 18.254], [-5.343, 3.524, 18.256], [-8.904, 3.526, 18.255], [-12.466, 3.526, 18.254], [0.001, 1.762, 18.258], [-3.56, 1.762, 18.258], [-7.121, 1.762, 18.256], [-10.684, 1.762, 18.254], [-0.0, 5.287, 18.254], [-3.563, 5.288, 18.256], [-7.124, -1.763, 18.258], [-10.685, -1.764, 18.258], [0.0, 0.0, 16.084], [-3.562, 0.0, 16.084], [-7.124, 0.0, 16.084], [-10.685, 0.0, 16.084], [0.0, 3.525, 16.084], [-3.562, 3.525, 16.084], [-7.124, 3.525, 16.084], [-10.685, 3.525, 16.084], [-1.781, 1.763, 15.194], [-5.343, 1.763, 15.194], [-8.904, 1.763, 15.194], [-12.466, 1.763, 15.194], [-1.781, 5.288, 15.194], [-5.343, 5.288, 15.194], [-8.904, -1.763, 15.194], [-12.466, -1.763, 15.194], [0.0, 0.0, 13.203], [-3.562, 0.0, 13.203], [-7.124, 0.0, 13.203], [-10.685, 0.0, 13.203], [0.0, 3.525, 13.203], [-3.562, 3.525, 13.203], [-7.124, 3.525, 13.203], [-10.685, 3.525, 13.203], [-1.781, 1.763, 12.311], [-5.343, 1.763, 12.311], [-8.904, 1.763, 12.311], [-12.466, 1.763, 12.311], [-1.781, 5.288, 12.311], [-5.343, 5.288, 12.311], [-8.904, -1.763, 12.311], [-12.466, -1.763, 12.311], [-1.781, 0.0, 10.136], [-5.343, 0.0, 10.136], [-8.904, 0.0, 10.136], [-12.466, 0.0, 10.136], [-1.781, 3.525, 10.136], [-5.343, 3.525, 10.136], [-8.904, 3.525, 10.136], [-12.466, 3.525, 10.136], [0.0, 1.763, 10.136], [-3.562, 1.763, 10.136], [-7.124, 1.763, 10.136], [-10.685, 1.763, 10.136], [0.0, 5.288, 10.136], [-3.562, 5.288, 10.136], [-7.124, -1.763, 10.136], [-10.685, -1.763, 10.136], [0.0, 0.0, 7.964], [-3.562, 0.0, 7.964], [-7.124, 0.0, 7.964], [-10.685, 0.0, 7.964], [0.0, 3.525, 7.964], [-3.562, 3.525, 7.964], [-7.124, 3.525, 7.964], [-10.685, 3.525, 7.964], [-1.781, 1.763, 7.0], [-5.343, 1.763, 7.0], [-8.904, 1.763, 7.0], [-12.466, 1.763, 7.0], [-1.781, 5.288, 7.0], [-5.343, 5.288, 7.0], [-8.904, -1.763, 7.0], [-12.466, -1.763, 7.0]]}, "structure_after_dft": {"cell_A": [[0.0, 7.051, 0.0], [-14.247, -3.525, 0.0], [0.0, 0.0, 33.111]], "symbols": ["Sb", "Sb", "Sb", "Sb", "Sb", "Sb", "Sb", "Sb", "Sb", "Sb", "Sb", "Sb", "Sb", "Sb", "S", "S", "S", "S", "S", "S", "S", "S", "Zr", "Zr", "Zr", "Zr", "Zr", "Zr", "Zr", "Zr", "Si", "Si", "Si", "Si", "Si", "Si", "Si", "Si", "Si", "Si", "Si", "Si", "Si", "Si", "Si", "Si", "Zr", "Zr", "Zr", "Zr", "Zr", "Zr", "Zr", "Zr", "S", "S", "S", "S", "S", "S", "S", "S", "S", "S", "S", "S", "S", "S", "S", "S", "Zr", "Zr", "Zr", "Zr", "Zr", "Zr", "Zr", "Zr", "Si", "Si", "Si", "Si", "Si", "Si", "Si", "Si", "Si", "Si", "Si", "Si", "Si", "Si", "Si", "Si", "Zr", "Zr", "Zr", "Zr", "Zr", "Zr", "Zr", "Zr", "S", "S", "S", "S", "S", "S", "S", "S"], "positions_A": [[-22.673, 1.76, 24.45], [-20.652, 2.919, 26.106], [-18.621, 1.739, 24.492], [-16.572, 2.95, 26.084], [-20.509, 5.266, 24.488], [-18.48, 6.441, 26.109], [-14.511, 1.718, 24.53], [-12.438, 2.957, 26.071], [-16.461, 5.287, 24.447], [-14.451, 6.404, 26.128], [-10.365, 1.72, 24.528], [-8.307, 2.948, 26.086], [-12.444, 5.296, 24.432], [-10.437, 6.407, 26.127], [0.002, -0.003, 21.376], [-3.559, -0.002, 21.376], [-7.124, -0.001, 21.373], [-10.687, -0.002, 21.368], [0.001, 3.523, 21.368], [-3.561, 3.524, 21.372], [-7.126, 3.524, 21.375], [-10.688, 3.522, 21.376], [-1.777, 1.764, 20.416], [-5.338, 1.764, 20.411], [-8.902, 1.763, 20.403], [-12.466, 1.762, 20.398], [-1.784, 5.288, 20.402], [-5.347, 5.289, 20.41], [-8.909, -1.762, 20.415], [-12.466, -1.762, 20.416], [-1.781, 0.002, 18.244], [-5.343, 0.0, 18.244], [-8.904, -0.002, 18.243], [-12.466, -0.002, 18.242], [-1.781, 3.524, 18.243], [-5.343, 3.525, 18.244], [-8.905, 3.527, 18.244], [-12.466, 3.527, 18.243], [0.0, 1.762, 18.249], [-3.561, 1.762, 18.249], [-7.123, 1.763, 18.247], [-10.685, 1.763, 18.244], [-0.0, 5.288, 18.244], [-3.563, 5.288, 18.247], [-7.124, -1.763, 18.249], [-10.686, -1.763, 18.249], [0.0, 0.0, 16.056], [-3.562, 0.0, 16.056], [-7.124, 0.0, 16.056], [-10.685, 0.0, 16.056], [0.0, 3.525, 16.056], [-3.562, 3.525, 16.056], [-7.124, 3.525, 16.056], [-10.685, 3.525, 16.056], [-1.781, 1.763, 15.182], [-5.343, 1.763, 15.182], [-8.904, 1.763, 15.182], [-12.466, 1.763, 15.182], [-1.781, 5.288, 15.182], [-5.343, 5.288, 15.182], [-8.904, -1.763, 15.182], [-12.466, -1.763, 15.182], [0.0, 0.0, 13.204], [-3.562, 0.0, 13.204], [-7.124, 0.0, 13.204], [-10.685, 0.0, 13.204], [0.0, 3.525, 13.204], [-3.562, 3.525, 13.204], [-7.124, 3.525, 13.204], [-10.685, 3.525, 13.204], [-1.781, 1.763, 12.33], [-5.343, 1.763, 12.33], [-8.904, 1.763, 12.33], [-12.466, 1.763, 12.33], [-1.781, 5.288, 12.33], [-5.343, 5.288, 12.33], [-8.904, -1.763, 12.33], [-12.466, -1.763, 12.33], [-1.781, 0.0, 10.14], [-5.343, 0.0, 10.14], [-8.904, 0.0, 10.14], [-12.466, 0.0, 10.14], [-1.781, 3.525, 10.14], [-5.343, 3.525, 10.14], [-8.904, 3.525, 10.14], [-12.466, 3.525, 10.14], [0.0, 1.763, 10.14], [-3.562, 1.763, 10.14], [-7.124, 1.763, 10.14], [-10.685, 1.763, 10.14], [0.0, 5.288, 10.14], [-3.562, 5.288, 10.14], [-7.124, -1.763, 10.14], [-10.685, -1.763, 10.14], [0.0, 0.0, 7.976], [-3.562, 0.0, 7.976], [-7.124, 0.0, 7.976], [-10.685, 0.0, 7.976], [0.0, 3.525, 7.976], [-3.562, 3.525, 7.976], [-7.124, 3.525, 7.976], [-10.685, 3.525, 7.976], [-1.781, 1.763, 6.998], [-5.343, 1.763, 6.998], [-8.904, 1.763, 6.998], [-12.466, 1.763, 6.998], [-1.781, 5.288, 6.998], [-5.343, 5.288, 6.998], [-8.904, -1.763, 6.998], [-12.466, -1.763, 6.998]]}}], "run_times": ["starting structure from the learned potential PET-MAD (110 atoms): 73 s on 16 vCPUs (AMD EPYC).", "r²SCAN+rVV10 relaxation in our DFT code (110 atoms): 460 s on 60 vCPUs (Intel Xeon).", "r²SCAN+rVV10 single point in our DFT code (110 atoms): 126 s on 60 vCPUs (AMD EPYC).", "r²SCAN+rVV10 single points on the whole and its two parts in our DFT code (110 atoms): 261 s on 60 vCPUs (Intel Xeon)."]}